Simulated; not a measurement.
{"formula": "La3Rh2B2N3", "space_group": "I4/mmm", "property": "electric field gradients and quadrupole couplings", "method": {"name": "r²SCAN", "program": "dft", "known_error": "In our tests on 74 crystals, 83 quadrupole couplings of various elements lay typically 10% from the measured ones, and within 25% four times in five, though small ones can be far off."}, "notes": ["The gradients are for atoms at rest. Vzz is the tensor's principal value of largest size. A coupling is the size of eQVzz/h, for the isotope's tabulated quadrupole moment Q (Stone, IAEA, INDC(NDS)-0833, 2021). A site's number counts its element's sites in the structure's order."], "structure": {"cell": {"a": 3.847, "c": 20.245}, "sites": [["La", "2a", 0, 0, 0], ["La", "4e", 0, 0, 0.373], ["Rh", "4d", 0, 0.5, 0.25], ["B", "4e", 0, 0, 0.1962], ["N", "2b", 0, 0, 0.5], ["N", "4e", 0, 0, 0.124]], "relaxed_in": "r²SCAN", "starting_structure": "a calculated one from the Open Quantum Materials Database"}, "values": {"sites": {"La1": {"Vzz_1e21_V_per_m2": -6.81, "asymmetry": 0.0, "isotope": "139La", "quadrupole_coupling_size_MHz": 33.9, "highest_NQR_line_MHz": 7.27}, "La2": {"Vzz_1e21_V_per_m2": -7.65, "asymmetry": 0.0, "isotope": "139La", "quadrupole_coupling_size_MHz": 38.1, "highest_NQR_line_MHz": 8.16}, "Rh": {"Vzz_1e21_V_per_m2": 19.8, "asymmetry": 0.0}, "B": {"Vzz_1e21_V_per_m2": -1.57, "asymmetry": 0.0, "Vzz_axis": "along c (towards a neighbouring N)", "isotope": "11B", "quadrupole_coupling_size_MHz": 1.54, "highest_NQR_line_MHz": 0.768}, "N1": {"Vzz_1e21_V_per_m2": -0.92, "asymmetry": 0.0, "isotope": "14N", "quadrupole_coupling_size_MHz": 0.455, "highest_NQR_line_MHz": 0.341}, "N2": {"Vzz_1e21_V_per_m2": -1.26, "asymmetry": 0.0, "isotope": "14N", "quadrupole_coupling_size_MHz": 0.625, "highest_NQR_line_MHz": 0.468}}}, "ground_state": {"method": "r²SCAN", "program": "dft", "energy_above_hull_meV_per_atom": 0, "magnetic_order": "none"}, "notes_on_the_results": {"notes": ["By Löwdin's projections, B's p orbital along the axis of Vzz holds 0.86 electrons, and the two across it 0.77 each on average. These counts move charge from anions to cations, so they compare only between sites with like neighbours, and to about 0.03 electron. In our tests an imbalance of under 0.2 electron followed the gradient poorly.", "At La1, La2, Rh, N1 and N2, a coarser mesh of k-points may change the gradient by up to a quarter, or by 0.04 × 10²¹ V/m² where it is small."]}, "run_times": {"this_property": ["r²SCAN single point with electric field gradients, 2 runs (10 atoms): 10 s (1,600 k-points) and 12 s (2,700 k-points) on 16 vCPUs (AMD EPYC).", "r²SCAN single point (10 atoms, 675 k-points): 18 s on 4 vCPUs (AMD EPYC).", "Together these used 7.1 vCPU-minutes."]}}